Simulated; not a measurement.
{"formula": "Mg2InSn3", "space_group": "P4/mmm", "property": "relaxed structure and formation energy", "method": {"name": "r²SCAN", "program": "dft", "known_error": "On alloys and other crystals with few anions or none in our tests, it missed measured formation enthalpies by 0.05 eV per atom and volumes by 1.5% on average. Its competing phases and elements may have used any of our builds. Put on one zero, their energies agreed within 0.13 meV per atom in nine of ten, but about one magnetic run in fifty ended in another state."}, "notes": ["A learned potential took the relaxation's first steps, and DFT finished it. No distortion of lower symmetry was looked for, except any that an order of spins or orbitals brings, so the crystal may be unstable against one.", "The values with spin–orbit coupling rest on a further run, with no atom moved. All the others leave it out.", "The hull is built from a list of measured and predicted phases of these elements, in the same method. Most of those were relaxed by a learned potential and then loosely by DFT, which in a few left the potential's cell as it was.", "The states at the Fermi level are averaged over about 0.1 eV.", "A label such as Sn1 counts that element's sites, in the structure's order.", "The formation energy is relative to hcp Mg, tetragonal In and grey Sn.", "Our list of phases has no other structure of this formula, so none was compared.", "r²SCAN puts grey tin, the reference for Sn, about 0.1 eV per atom too far below white tin, the metal (against the real difference in Mehl et al., arXiv:2010.07168). So a metal's formation energy can be about 0.1 eV too high for each Sn atom, as our fit to measured intermetallics also finds, with a wide scatter. That changes its energy above the hull only where elemental Sn is a competing phase."], "structure": {"cell": {"a": 3.26, "c": 14.044}, "sites": [["Mg", "2g", 0, 0, 0.3441], ["In", "1a", 0, 0, 0], ["Sn", "1d", 0.5, 0.5, 0.5], ["Sn", "2h", 0.5, 0.5, 0.1898]], "relaxed_in": "r²SCAN", "before_relaxation": {"source": "a calculated one from the Alexandria database", "space_group": "P4/mmm", "cell": {"a": 3.395, "c": 13.12}, "sites": [["Mg", "2g", 0, 0, 0.3409], ["In", "1a", 0, 0, 0], ["Sn", "1d", 0.5, 0.5, 0.5], ["Sn", "2h", 0.5, 0.5, 0.1826]]}}, "values": {"formation_energy_eV_per_atom": -0.009, "energy_above_hull_meV_per_atom": 121, "cohesive_energy_eV_per_atom": 2.61, "band_gap_eV": 0.0, "states_at_fermi_level_per_eV_per_atom": 0.43, "unenhanced_sommerfeld_coefficient_mJ_per_K2_per_mol_of_atoms": 1.02, "density_g_per_cm3": 5.78, "volume_Å3_per_atom": 24.87, "magnetic_order": "none", "formation_energy_with_spin_orbit_eV_per_atom": -0.007, "band_gap_with_spin_orbit_eV": 0.0, "states_at_fermi_level_with_spin_orbit_per_eV_per_atom": 0.43, "dimensions_of_bonding": 3, "is_polar": false, "nearest_neighbours_Å": {"Mg–Sn": 3.16, "In–In": 3.26}, "neighbours": {"Mg": "8 Sn (4 at 3.16 and 4 at 3.18 Å) and 4 Mg at 3.26 Å", "In": "4 In at 3.26 Å and 8 Sn at 3.52 Å [cuboctahedron]", "Sn1": "8 Mg at 3.18 Å and 4 Sn at 3.26 Å [cuboctahedron]", "Sn2": "4 Mg at 3.16 Å, 4 Sn at 3.26 Å and 4 In at 3.52 Å [cuboctahedron]"}, "lowest_mixture_of_other_formulas": [{"formula": "Mg2Sn", "space_group": "Fm-3m", "share_of_atoms": 0.5, "formation_energy_eV_per_atom": -0.26, "structure_is_from": "the Materials Project"}, {"formula": "Sn", "share_of_atoms": 0.333}, {"formula": "In", "share_of_atoms": 0.167}], "energy_above_that_mixture_meV_per_atom": 121}, "notes_on_the_results": {"notes": ["No moments survive from a start with parallel spins."]}, "run_times": {"relaxation_and_ground_state": ["The learned potential PET-MAD, first guess at the structure, which DFT may not use (6 atoms): 14 s on 4 vCPUs (Intel Xeon).", "r²SCAN single point, 3 runs (6 atoms): from 7 s (256 k-points, light settings) to 13 s (64 k-points, spin-polarised) on 4 vCPUs (AMD EPYC), summing to 30 s.", "r²SCAN relaxation (6 atoms, 256 k-points, 16 steps): 39 s on 4 vCPUs (AMD EPYC).", "r²SCAN relaxation (6 atoms, 576 k-points, 7 steps): 12 s on 16 vCPUs (AMD EPYC).", "r²SCAN single point with band energies (6 atoms, 288 k-points, bands at 162 k-points): 19 s on 4 vCPUs (AMD EPYC).", "r²SCAN single point with density of states (6 atoms, 162 k-points, 1,296-point k-mesh for the density of states): 12 s on 4 vCPUs (AMD EPYC).", "r²SCAN+SOC single point with density of states (6 atoms, 162 k-points, 1,296-point k-mesh for the density of states): 14 s on 16 vCPUs (AMD EPYC).", "Together these used 15 vCPU-minutes."]}}